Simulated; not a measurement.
{"formula": "ZnGa2Se4", "space_group": "I-4", "property": "the gap in a hybrid made for molecules, with unscreened exchange at long range", "method": {"name": "a long-range corrected hybrid, starting from the crystal as relaxed in r²SCAN", "program": "dft", "settings": {"hybrid": "LC-wPBE"}, "run_in": "LC-ωPBE", "as_run": ["The DFT code calculated the crystal as relaxed in r²SCAN, with no atom moved, in LC-ωPBE, which has no exact exchange at short range and 100% at long range, on PBE."], "in_general": "CAM-B3LYP (Yanai et al., 2004) and LC-ωPBE (Vydrov and Scuseria, 2006) lack a crystal's screening. Spin–orbit coupling and zero-point motion are left out. Allowing for those, in our tests CAM-B3LYP's gaps were 1 to 3 eV too wide in semiconductors and main-group oxides, and LC-ωPBE's 4 to 5, reaching 5 and 7 with partly filled d shells. CAM-B3LYP was within about 1 eV in alkali halides and alkaline-earth fluorides. The DFT code gives the levels and the moments. Our own scripts find the band edges, taking levels between the k-mesh's points from a like hybrid of shorter range."}, "notes": ["The DFT code calculated the crystal as relaxed in r²SCAN, with no atom moved, in LC-ωPBE, which has no exact exchange at short range and 100% at long range, on PBE."], "values": {"band_gap_by_LC-ωPBE_in_eV": 7.05}, "structure": {"cell": {"a": 5.569, "c": 10.929}, "sites": [["Zn", "2a", 0, 0, 0], ["Ga", "2b", 0, 0, 0.5], ["Ga", "2c", 0, 0.5, 0.25], ["Se", "8g", 0.2362, 0.257, 0.6322]], "relaxed_in": "r²SCAN", "starting_structure": "a calculated one from the Materials Project"}, "notes_on_the_results": {"notes": ["Band gap (LC-ωPBE): 7.05 eV, direct, at Γ. r²SCAN's own gap is 2.04 eV, and direct."]}, "run_times": {"this_calculation": ["LC-ωPBE single point (7 atoms, 4×4×4 k-mesh): 22 s on 16 vCPUs (AMD EPYC).", "The DFT code, double-range-separated hybrid single point with band energies (7 atoms, 4×4×4 k-mesh, bands at 2 k-points): 31 s on 16 vCPUs (AMD EPYC).", "Together these used 14 vCPU-minutes."]}}